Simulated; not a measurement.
{"formula": "YNbO4", "space_group": "C2/c", "property": "point defect", "of": {"defect": "interstitial Nb"}, "method": {"name": "DD-RSH-CAM supercell at one k-point, with the atoms held where r²SCAN left them after a search in PBEsol, and corrected for its size", "program": "VASP 6.6.1, with our DFT code for the band gap and the permittivities, and pydefect 0.10.1 for the correction", "known_error": "This sort of defect wasn't checked systematically, but donors' levels deeper than 0.1 eV were 0.4 eV from measured ones on average, and anion vacancies' 0.2 eV."}, "notes": ["Charges from +5 to −1 were calculated, in a supercell of 60 atoms whose images lie 9.8 Å apart. There, at one mean-value k-point, away from Γ, VASP relaxed 13 defect structures with PBEsol, and then, with r²SCAN, the best at each charge that the defect held. A relaxation stops, often at its first step in the second functional, once it is predicted to gain under 4 meV more in the first or 8 meV in the second, and that gain is counted. One that runs out of steps may have up to 50 meV left. The size correction (after Kumagai and Oba) uses a static permittivity of 13 to 30 by axis.", "Each charge's spin was chosen in PBEsol, at a k-point that splits degenerate levels, so a higher one may be the true one. Only its likeliest places were calculated, so a lower one may have been missed. Only the nearest neighbours are listed, so longer bonds may be left out.", "The remaining notes are on the crystal's structure and ground state.", "In a wide-gap oxide of Ti, V, Nb, Ta, Mo or W, the gap in r²SCAN is typically 0 to 15% below the measured edge of absorption, by our tests."], "caution": "Some of these results are doubtful; see the notes after them.", "values": {"host_band_gap_eV": 6.39, "stable_charges": null, "transition_levels": [{"charges": "+5/+4", "above_valence_band_eV": 2.98, "below_conduction_band_eV": 3.41}, {"charges": "+4/+3", "above_valence_band_eV": 3.19, "below_conduction_band_eV": 3.2}, {"charges": "+3/+2", "above_valence_band_eV": 3.53, "below_conduction_band_eV": 2.86}, {"charges": "+2/0", "above_valence_band_eV": null, "below_conduction_band_eV": null}, {"charges": "0/-1", "above_valence_band_eV": 5.04, "below_conduction_band_eV": 1.35}]}, "structure": {"cell": {"a": 7.084, "b": 10.985, "c": 5.093, "beta": 131.81}, "sites": [["Y", "4e", 0, 0.1285, 0.25], ["Nb", "4e", 0, 0.6081, 0.25], ["O", "8f", 0.1604, 0.2896, 0.6617], ["O", "8f", 0.2469, 0.4675, 0.2017]], "relaxed_in": "r²SCAN", "starting_structure": "a measured one from the Crystallography Open Database"}, "ground_state": {"method": "r²SCAN", "program": "our DFT code", "energy_above_hull_meV_per_atom": 0, "magnetic_order": "none"}, "notes_on_the_results": {"notes": ["VASP then ran DD-RSH-CAM on seven of the defect's structures and on the perfect cell, with the atoms held. Those are the states that were stable in r²SCAN or might become so, and the hybrid hasn't tested any other charge. The valence-band top is the perfect cell's highest level, moved by r²SCAN's step from its k-point to the true top, and the gap of 6.4 eV is DD-RSH-CAM's by our DFT code. DD-RSH-CAM's share of exact exchange falls from 100% at short range to 22% at long range, which is the inverse of the crystal's electronic permittivity, and is half way between at 0.3 Å. Where a band edge is made of d levels whose shell isn't full, DD-RSH-CAM's gap can be far too wide: by 1 to 3 eV in the monoxides from MnO to NiO (Liu et al., 2020, J. Phys.: Condens. Matter 32, 015502). In our tests it is 0.7 eV too wide in TiO₂, whose shell is empty, and in LiCoO₂, whose cobalt has no moment, it is 6.5 eV where HSE06 gives 4.2.", "At a charge of +1 it was run only without spin, between two states that have spin. So a lower state there may have been missed, and the level that skips it isn't settled.", "As the Fermi level rises through the gap, the defect's charge seems to go from +5 to +4, then +3, then +2, then 0, then −1. (+5/+4) lies 2.98 eV above the valence-band top and 3.41 eV below the conduction-band bottom. (+4/+3) lies 3.19 eV above the valence-band top and 3.20 eV below the conduction-band bottom. (+3/+2) lies 3.53 eV above the valence-band top and 2.86 eV below the conduction-band bottom. (+2/0) isn't settled, and came out 4.27 eV above the valence-band top and 2.12 eV below the conduction-band bottom. It takes more than one electron at once, but there the charge +1 lies 0.02 eV higher, so near that a negative U isn't shown. (0/−1) lies 5.04 eV above the valence-band top and 1.35 eV below the conduction-band bottom.", "Counting from the valence-band top, the study from r²SCAN's energies, in HSE06's gap of 5.2 eV, has (+5/+4) at 2.40 eV; (+4/+3) at 2.46 eV; (+3/+2) at 2.83 eV; (+2/+1) at 3.33 eV; (+1/0) at 3.66 eV; (0/−1) at 4.28 eV. That puts (+5/+4) 2.84 eV, (+4/+3) 2.78 eV, (+3/+2) 2.41 eV, (+2/+1) 1.91 eV, (+1/0) 1.57 eV and (0/−1) 0.96 eV below HSE06's conduction-band bottom.", "At a charge of +3, it has 6 O at 1.97 to 2.30 Å. At a charge of +2, with one unpaired electron and 80% of the atoms' spin on two Nb, it has 6 O at 2.02 to 2.19 Å. At a charge of +4, with one unpaired electron and 68% of the atoms' spin on one Nb, it has 6 O at 1.96 to 2.16 Å. At a charge of +5, it has 6 O at 1.95 to 2.03 Å. At a charge of 0, with one unpaired electron and 82% of the atoms' spin on two Nb, it has 6 O at 2.12 to 2.24 Å.", "At a charge of +5, DD-RSH-CAM leaves a force of 0.8 eV/Å, net of any in the perfect cell, on an atom, so that state might gain up to some tenths of an eV by relaxing.", "Where Nb has a partly filled d or f shell, its levels are less sure, since its structures and spins are r²SCAN's, and a hybrid too can misplace such a shell. At a charge of +5 the correction for the cell's size is 3.9 eV. It takes the charge as a point, and hasn't been tested here at so high a charge, so what rests on that state is less sure than usual.", "The charge +4 is stable by only 0.10 eV, which is within this method's error, so it may not be stable at all."]}, "run_times": {"this_property": ["Our DFT code, r²SCAN DFPT permittivity and Born charges with their ground state (12 atoms, 75 k-points): 52 s on 16 vCPUs (Intel Xeon).", "Our DFT code, RPA@r²SCAN dielectric matrix at one q-point with its ground state (12 atoms, 4 k-points, 1,326 empty bands, 150 eV screening cutoff): 18 s on 16 vCPUs (AMD EPYC).", "Our DFT code, DD-RSH-CAM single point (12 atoms, 45 k-points): 20 s on 16 vCPUs (AMD EPYC).", "Our DFT code, DD-RSH-CAM's screened stand-in single point with band energies (12 atoms, 45 k-points, bands at 6 k-points): 43 s on 16 vCPUs (AMD EPYC).", "Our DFT code, r²SCAN single point (12 atoms, 75 k-points): 4 s on 4 vCPUs (Intel Xeon).", "Our DFT code, HSE06 single point with band energies (12 atoms, 45 k-points, bands at 6 k-points): 35 s on 16 vCPUs (Intel Xeon).", "Our DFT code, r²SCAN single point with band energies (12 atoms, 128 k-points, bands at 4 k-points): 9 s on 4 vCPUs (Intel Xeon).", "Our DFT code, r²SCAN DFPT Γ-point phonons, permittivity and Born charges with their ground state (12 atoms, 75 k-points): 2.4 min on 16 vCPUs (Intel Xeon).", "pydefect, finite-size charge corrections, 24 runs: 2 to 3 s each on 4 vCPUs, summing to 49 s.", "Its runs, timed or not, include those on the perfect crystal, and the semilocal search for the defect's structures."]}}